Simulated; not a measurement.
{"formula": "Mg4Au3Bi", "space_group": "R-3m", "property": "relaxed structure and formation energy", "method": {"name": "r²SCAN", "program": "dft", "known_error": "On alloys and other crystals with few anions or none in our tests, it missed measured formation enthalpies by 0.05 eV per atom and volumes by 1.5% on average. Its competing phases and elements may have used any of our builds. Put on one zero, their energies agreed within 0.13 meV per atom in nine of ten, but about one magnetic run in fifty ended in another state."}, "notes": ["A learned potential took the relaxation's first steps, and DFT finished it. No distortion of lower symmetry was looked for, except any that an order of spins or orbitals brings, so the crystal may be unstable against one.", "The values with spin–orbit coupling rest on a further run, with no atom moved. All the others leave it out.", "The hull is built from a list of measured and predicted phases of these elements, in the same method. Most of those were relaxed by a learned potential and then loosely by DFT, which in a few left the potential's cell as it was.", "In our tests the cohesive energies of 22 transition metals missed by 0.4 eV per atom on average, and a compound carries its elements' errors in proportion.", "Without spin–orbit coupling, which lowers free atoms of Tl, Pb, Bi and Po, the cohesive energy is too high.", "The states at the Fermi level are averaged over about 0.1 eV.", "A label such as Mg1 counts that element's sites, in the structure's order.", "The formation energy is relative to hcp Mg, fcc Au and rhombohedral Bi.", "Our list of phases has no other structure of this formula, so none was compared."], "values": {"formation_energy_eV_per_atom": -0.456, "energy_above_hull_meV_per_atom": 69, "cohesive_energy_eV_per_atom": 2.88, "band_gap_eV": 0.0, "states_at_fermi_level_per_eV_per_atom": 0.26, "unenhanced_sommerfeld_coefficient_mJ_per_K2_per_mol_of_atoms": 0.62, "density_g_per_cm3": 9.26, "volume_Å3_per_atom": 20.11, "magnetic_order": "none", "formation_energy_with_spin_orbit_eV_per_atom": -0.452, "band_gap_with_spin_orbit_eV": 0.0, "states_at_fermi_level_with_spin_orbit_per_eV_per_atom": 0.28, "dimensions_of_bonding": 3, "is_polar": false, "nearest_neighbours_Å": {"Mg–Au": 2.73, "Mg–Bi": 3.06}, "neighbours": {"Mg1": "4 Au (1 at 2.82 and 3 at 2.90 Å), 3 Bi at 3.06 Å and 3 Mg at 3.25 Å", "Mg2": "7 Au (1 at 2.73, 3 at 2.78 and 3 at 2.87 Å), 3 Mg at 3.25 Å and 1 Bi at 3.29 Å", "Au1": "8 Mg (2 at 2.82 and 6 at 2.87 Å) and 6 Au at 3.19 Å", "Au2": "7 Mg (1 at 2.73, 3 at 2.78 and 3 at 2.90 Å) and 3 Au at 3.19 Å", "Bi": "8 Mg (6 at 3.06 and 2 at 3.29 Å)"}, "shortest_distances_of_other_pairs_Å": {"Au–Bi": 3.71}, "lowest_mixture_of_other_formulas": [{"formula": "MgAu", "space_group": "Pm-3m", "share_of_atoms": 0.75, "formation_energy_eV_per_atom": -0.61, "structure_is_from": "the Materials Project"}, {"formula": "Mg3Bi2", "space_group": "Ia-3", "share_of_atoms": 0.208, "formation_energy_eV_per_atom": -0.324, "structure_is_from": "the Materials Project"}, {"formula": "Bi", "share_of_atoms": 0.042}], "energy_above_that_mixture_meV_per_atom": 69}, "structure": {"cell": {"a": 4.651, "c": 25.762}, "sites": [["Mg", "6c", 0, 0, 0.1096], ["Mg", "6c", 0, 0, 0.3722], ["Au", "3a", 0, 0, 0], ["Au", "6c", 0, 0, 0.2662], ["Bi", "3b", 0, 0, 0.5]], "relaxed_in": "r²SCAN", "before_relaxation": {"source": "a calculated one from the Alexandria database", "space_group": "R-3m", "cell": {"a": 4.721, "c": 25.478}, "sites": [["Mg", "6c", 0, 0, 0.11], ["Mg", "6c", 0, 0, 0.3701], ["Au", "3a", 0, 0, 0], ["Au", "6c", 0, 0, 0.2607], ["Bi", "3b", 0, 0, 0.5]]}}, "notes_on_the_results": {"notes": ["No lower state came from starting with parallel spins."]}, "run_times": {"relaxation_and_ground_state": ["The learned potential PET-MAD, first guess at the structure, which DFT may not use (8 atoms): 12 s on 4 vCPUs (Intel Xeon).", "r²SCAN single point, 5 runs (8 atoms): from 7 s (242 k-points, light settings) to 16 s (578 k-points) on 4 vCPUs (AMD EPYC), summing to 53 s.", "r²SCAN relaxation (8 atoms, 256 k-points, 4 steps): 20 s on 4 vCPUs (AMD EPYC).", "r²SCAN relaxation (8 atoms, 578 k-points, 4 steps): 12 s on 16 vCPUs (AMD EPYC).", "r²SCAN single point with band energies (8 atoms, 338 k-points, bands at 154 k-points): 9 s on 16 vCPUs (AMD EPYC).", "r²SCAN single point with density of states (8 atoms, 196 k-points, 1,568-point k-mesh for the density of states): 9 s on 16 vCPUs (AMD EPYC).", "r²SCAN+SOC single point with density of states (8 atoms, 196 k-points, 1,568-point k-mesh for the density of states): 21 s on 16 vCPUs (AMD EPYC).", "Together these used 19 vCPU-minutes."]}}